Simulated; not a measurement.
{"material": "amorphous Zr₀.₈Er₀.₂O₁.₉ on monolayer MoS₂", "family": "amorphous insulators on monolayer channels", "design": {"channel": "MoS2", "host": "Zr", "guest": "Er", "share": 0.2, "nitrogen": 0}, "what": "one cell of amorphous Zr₀.₈Er₀.₂O₁.₉", "formula": "Er6Zr24O57", "method": "Quenched from the melt with the learned potential PET-MAD, which also gave the vibrations, and relaxed with its cell in r²SCAN (our DFT code). The gap with vibrations is from one snapshot, so its difference from the gap at rest is noisy. A gap is at Γ. It passes over one filled level for every 20 anions, and up to as many empty ones that are spread over fewer than ten atoms. The optical permittivity is from r²SCAN in VASP.", "check_against_measurements": {"summary": "This method failed its check, against 20 barriers for holes by photoemission on MoS₂ and WS₂ of one or more layers. A change of insulator was 1.31 eV off (root mean square), where 0.5 was allowed and predicting no change gives 1.28. The values were 1.0 eV off, and the worst, one each of TiO₂ and ZnO, 2.5 eV. Three changes of channel on silica were 0.95 eV off, against 0.57. Six conduction edges by internal photoemission were from 0.4 eV too low to 1.4 eV too high. These figures are from before hydrogen was tethered to the anions in the melt. The channel's gap, which the barrier for electrons subtracts, is unchecked, as are the density, the permittivity and the bonds.", "properties": {}}, "known_limit": "Where our DFT code holds a lanthanide's 4f shell in the core, it uses pslibrary's PAW files with an added f projector. That projector was set by agreement with VASP, so a repeat in VASP isn't wholly independent.", "caveats": ["The learned potential treated Er as Y. DFT has Er with its 4f shell in the core, so the edges leave out any 4f levels.", "By our own rule, a cell is partly crystallised if its cations' strongest Bragg peak is over half a perfect crystal's. Glassy ones have 0.15 to 0.4 of it, and some lie between.", "The hybrid's gaps of these glasses can miss those of real films by about 2 eV either way. Silica's is 9.9 eV against a measured 8.9 (Afanas'ev and Stesmans, 2000)."], "quench_ps": 14.1, "partly_crystallised": true, "density_g_cm3": 6.07, "optical_permittivity_zz": 4.479, "gap_ev": {"r2scan": 4.296, "hse06": 5.371, "dielectric_dependent_pbe0": 5.882, "dielectric_dependent_pbe0_with_vibrations": 5.506}, "cations": {"Er": {"anions_around": 7.0, "median_bond_angstrom": 2.287}, "Zr": {"anions_around": 6.542, "median_bond_angstrom": 2.133}}, "largest_force_left_ev_angstrom": 0.044, "structure_from_learned_potential": {"lattice_angstrom": [[10.444, 0.0, 0.0], [0.0, 10.444, 0.0], [0.0, 0.0, 10.444]], "sites_fractional": [["O", 0.9533, 0.4526, 0.2144], ["O", 0.3197, 0.5753, 0.8353], ["Zr", 0.9263, 0.128, 0.126], ["Er", 0.6249, 0.4389, 0.4635], ["O", 0.9162, 0.8312, 0.5395], ["Zr", 0.2932, 0.4887, 0.4354], ["Zr", 0.8342, 0.617, 0.6952], ["O", 0.0769, 0.4898, 0.9307], ["O", 0.2056, 0.6486, 0.1075], ["O", 0.1253, 0.8342, 0.7556], ["O", 0.0896, 0.169, 0.4489], ["O", 0.425, 0.175, 0.1051], ["O", 0.6234, 0.2269, 0.5334], ["O", 0.5089, 0.8374, 0.4295], ["O", 0.8451, 0.3755, 0.4974], ["Er", 0.8018, 0.2349, 0.6505], ["O", 0.5135, 0.4488, 0.7], ["O", 0.9709, 0.9596, 0.2591], ["Zr", 0.3766, 0.6478, 0.0057], ["Zr", 0.0025, 0.3425, 0.3899], ["Zr", 0.1342, 0.7483, 0.5822], ["Er", 0.1237, 0.7943, 0.2503], ["O", 0.152, 0.0869, 0.807], ["Zr", 0.8092, 0.5754, 0.1542], ["O", 0.4761, 0.599, 0.4836], ["O", 0.6038, 0.313, 0.2881], ["O", 0.806, 0.4311, 0.761], ["O", 0.0243, 0.5982, 0.6687], ["Zr", 0.6312, 0.4431, 0.8675], ["Zr", 0.9349, 0.3581, 0.9174], ["O", 0.8398, 0.7751, 0.8002], ["Zr", 0.4623, 0.2528, 0.6632], ["O", 0.2794, 0.3089, 0.7517], ["O", 0.7074, 0.8013, 0.3077], ["Zr", 0.1439, 0.1943, 0.6394], ["Zr", 0.4521, 0.6546, 0.6845], ["Zr", 0.168, 0.4773, 0.7445], ["O", 0.2871, 0.9256, 0.2745], ["Zr", 0.6526, 0.8247, 0.8631], ["O", 0.7984, 0.4804, 0.9909], ["O", 0.5232, 0.5285, 0.0234], ["O", 0.6347, 0.2559, 0.7792], ["O", 0.6383, 0.6283, 0.7976], ["Zr", 0.1408, 0.4665, 0.1241], ["Zr", 0.5258, 0.6884, 0.3045], ["O", 0.4066, 0.5221, 0.2618], ["O", 0.1444, 0.9135, 0.47], ["O", 0.7638, 0.0211, 0.4677], ["O", 0.3016, 0.3922, 0.0487], ["O", 0.3329, 0.8187, 0.6095], ["Er", 0.2671, 0.1962, 0.9545], ["O", 0.4435, 0.1222, 0.8324], ["Zr", 0.9674, 0.0111, 0.4486], ["Zr", 0.7093, 0.8322, 0.5077], ["O", 0.451, 0.7724, 0.1475], ["O", 0.063, 0.2583, 0.0554], ["O", 0.2835, 0.9809, 0.0083], ["O", 0.5735, 0.9523, 0.0073], ["O", 0.4881, 0.0593, 0.3322], ["O", 0.0213, 0.3131, 0.7528], ["O", 0.1678, 0.6578, 0.3982], ["Zr", 0.6258, 0.1276, 0.9361], ["O", 0.7259, 0.7363, 0.0408], ["O", 0.959, 0.0914, 0.6402], ["O", 0.1367, 0.3869, 0.5482], ["O", 0.6675, 0.5534, 0.2796], ["Zr", 0.3542, 0.9535, 0.4549], ["Er", 0.3111, 0.9412, 0.7904], ["Er", 0.9605, 0.9533, 0.8093], ["O", 0.3293, 0.0955, 0.596], ["O", 0.9307, 0.9628, 0.0208], ["O", 0.1792, 0.3925, 0.2997], ["O", 0.8313, 0.2, 0.9661], ["O", 0.5947, 0.8256, 0.6659], ["O", 0.6056, 0.3095, 0.013], ["O", 0.8924, 0.1969, 0.3097], ["Zr", 0.658, 0.1389, 0.3432], ["Zr", 0.8063, 0.8679, 0.1527], ["O", 0.7346, 0.0629, 0.1713], ["Zr", 0.4779, 0.3674, 0.1463], ["O", 0.9345, 0.7172, 0.1832], ["Zr", 0.4184, 0.9798, 0.1391], ["O", 0.2687, 0.5864, 0.6123], ["O", 0.7314, 0.0063, 0.8192], ["O", 0.7343, 0.6343, 0.5364], ["O", 0.4049, 0.3466, 0.4974], ["O", 0.4441, 0.778, 0.8651]]}, "structure_after_r2scan": {"lattice_angstrom": [[10.16, 0.108, 0.031], [0.108, 10.648, 0.079], [0.031, 0.079, 10.382]], "sites_fractional": [["O", 0.9553, 0.455, 0.2096], ["O", 0.331, 0.5719, 0.8331], ["Zr", 0.9305, 0.1209, 0.1264], ["Er", 0.6253, 0.4374, 0.4682], ["O", 0.9208, 0.8284, 0.5352], ["Zr", 0.29, 0.4892, 0.438], ["Zr", 0.8294, 0.6184, 0.7015], ["O", 0.0848, 0.4816, 0.9332], ["O", 0.2025, 0.6522, 0.1], ["O", 0.1228, 0.8407, 0.7554], ["O", 0.0918, 0.1706, 0.4498], ["O", 0.4435, 0.1661, 0.0952], ["O", 0.633, 0.2237, 0.5377], ["O", 0.5052, 0.8311, 0.4219], ["O", 0.844, 0.375, 0.5001], ["Er", 0.8068, 0.2464, 0.663], ["O", 0.5257, 0.4487, 0.6894], ["O", 0.9714, 0.96, 0.2585], ["Zr", 0.3777, 0.6588, 0.0001], ["Zr", 0.9997, 0.3388, 0.3866], ["Zr", 0.1291, 0.7513, 0.5839], ["Er", 0.1226, 0.794, 0.2437], ["O", 0.1485, 0.0883, 0.8094], ["Zr", 0.8083, 0.5839, 0.1525], ["O", 0.473, 0.5957, 0.4799], ["O", 0.5965, 0.3143, 0.297], ["O", 0.8052, 0.4337, 0.7649], ["O", 0.0241, 0.6004, 0.6778], ["Zr", 0.6262, 0.446, 0.8679], ["Zr", 0.936, 0.3573, 0.9271], ["O", 0.8409, 0.7797, 0.7969], ["Zr", 0.4674, 0.2493, 0.6644], ["O", 0.2833, 0.3057, 0.756], ["O", 0.7062, 0.7888, 0.2987], ["Zr", 0.1434, 0.196, 0.6414], ["Zr", 0.4535, 0.6567, 0.6786], ["Zr", 0.1707, 0.4753, 0.7456], ["O", 0.2817, 0.9279, 0.2742], ["Zr", 0.6518, 0.8306, 0.8581], ["O", 0.7985, 0.4843, 0.9919], ["O", 0.5202, 0.5304, 0.0275], ["O", 0.6335, 0.2574, 0.7866], ["O", 0.6334, 0.6315, 0.7996], ["Zr", 0.1495, 0.4704, 0.1278], ["Zr", 0.5207, 0.6824, 0.3023], ["O", 0.3949, 0.5227, 0.2575], ["O", 0.1453, 0.9191, 0.4757], ["O", 0.7599, 0.0092, 0.4568], ["O", 0.3019, 0.3752, 0.0527], ["O", 0.3333, 0.8176, 0.6109], ["Er", 0.2703, 0.1904, 0.9547], ["O", 0.4458, 0.1152, 0.8331], ["Zr", 0.9676, 0.0137, 0.4489], ["Zr", 0.7109, 0.8265, 0.4982], ["O", 0.4443, 0.7724, 0.1468], ["O", 0.0654, 0.251, 0.0601], ["O", 0.2849, 0.9836, 0.0079], ["O", 0.589, 0.9449, 0.0195], ["O", 0.4864, 0.0591, 0.3347], ["O", 0.018, 0.3127, 0.7562], ["O", 0.1665, 0.6655, 0.3963], ["Zr", 0.6242, 0.1295, 0.9469], ["O", 0.7247, 0.7345, 0.0343], ["O", 0.9533, 0.0943, 0.6395], ["O", 0.1355, 0.3876, 0.551], ["O", 0.6653, 0.5467, 0.2794], ["Zr", 0.3523, 0.9537, 0.455], ["Er", 0.3075, 0.9452, 0.7866], ["Er", 0.9555, 0.9576, 0.8091], ["O", 0.3307, 0.0933, 0.5997], ["O", 0.9309, 0.9599, 0.0188], ["O", 0.1793, 0.3916, 0.3042], ["O", 0.8352, 0.1962, 0.9617], ["O", 0.5961, 0.826, 0.6593], ["O", 0.6116, 0.3141, 0.0157], ["O", 0.888, 0.1948, 0.3102], ["Zr", 0.6582, 0.142, 0.3455], ["Zr", 0.7949, 0.8717, 0.1424], ["O", 0.7313, 0.0695, 0.1677], ["Zr", 0.4795, 0.3692, 0.1475], ["O", 0.9344, 0.7236, 0.1772], ["Zr", 0.4207, 0.9775, 0.1417], ["O", 0.2656, 0.5886, 0.6125], ["O", 0.7287, 0.0081, 0.8203], ["O", 0.7344, 0.6314, 0.5371], ["O", 0.4076, 0.3481, 0.499], ["O", 0.4398, 0.7876, 0.8627]]}, "run_times": ["r²SCAN and HSE06 on the channel in our DFT code, 2 runs (3 to 12 atoms): 8 to 30 s each on 16 vCPUs (AMD EPYC, Intel Xeon).", "melt, quench and vibrations of the glass with PET-MAD, 6 runs (87 atoms): 1,726 to 1,826 s each on 4 vCPUs (AMD EPYC).", "r²SCAN relaxation of the glass in our DFT code, 6 runs (87 atoms): 86 to 186 s each on 16 vCPUs (AMD EPYC).", "levels of the glass in our DFT code, once with HSE06 and twice with dielectric-dependent PBE0, 6 runs (87 atoms): 162 to 444 s each on 16 vCPUs (AMD EPYC, Intel Xeon).", "melt and quench of the film with PET-MAD, 16 runs (128 atoms): 2,053 to 2,733 s each on 4 vCPUs (AMD EPYC).", "relaxation of the sheet on the film with PET-MAD and D3, 16 runs (164 atoms): 289 to 742 s each on 4 vCPUs (AMD EPYC, Intel Xeon).", "r²SCAN+rVV10 relaxation of the stack in our DFT code, 16 runs (164 atoms): 76 to 183 s each on 16 vCPUs (AMD EPYC, Intel Xeon)."]}